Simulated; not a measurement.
{"title": "The residual resistivity of Co2Si (space group Pnma) with vacancies on sites of Si, 12.0 for each 100 of all its sites, which is 36% of its Si sites", "composition, at.%": {"Co": 75.7, "Si": 24.3}, "the perfect crystal": "Co2Si (space group Pnma), Pnma (62)", "series": ["The residual resistivity of Co2Si (space group Pnma) with vacancies on sites of Si", "The residual resistivity of Co2Si (space group Pnma) with defects, about 12 for each 100 of all the crystal's sites", "The residual resistivity of silicides with vacancies on sites of Si, about 12 for each 100 of all the crystal's sites"], "method": "The Kubo–Greenwood formula, summed by our own script on the levels and velocities of plane-wave PAW DFT in VASP 6.6.1, in PBEsol, r²SCAN and LDA, all on structures that PBEsol relaxed at 400 eV on 2×2×2 k-points. Each method has one self-consistent run on each cell, on 8 other inequivalent k-points, at 400 eV, with a Gaussian smearing of 0.1 eV and the PBE PAW datasets Si and Co. The moments are collinear and began parallel, but were free to turn over, and no other magnetic order was tried. Each spin's resistivity is fitted alone, and the two are combined in parallel, as if no spin flipped. PBEsol comes first, since r²SCAN tends to overestimate metals' moments. Since weak moments are easily lost, each run's charge first settled without spin, and moments of 0.8 μB on each Co then had 20 steps of plain mixing, before Pulay's. The atoms' relaxation lacked that care, and may have had smaller moments or none. A periodic cell conducts perfectly by itself, so each one's conductivity, as a mean over directions, was summed with an added scattering rate η of 0.1 to 0.5 eV (a Lorentzian's half width), and fitted to 1/(ρ + aη) + cη. The result is the cells' mean ρ, and the extrapolation is our own. The atoms are at rest, so it leaves out phonons, as well as grain boundaries, surfaces, spin–orbit coupling and localisation beyond the cell.", "structures found by": "Three supercells of different shapes each had 128 Co and 64 Si sites. In each, 23 random Si atoms were taken out. Each cell was shaken and relaxed on the learned potential PET-MAD, and PBEsol then relaxed its atoms and its cell. The disorder is frozen in, and wasn't annealed. We didn't calculate whether the crystal would hold so much, or would hold it in this form, so a real film may instead have other defects, clusters or a second phase.", "our tests": "We compared about 680 of our results with about 3 defects for each 100 sites, in PBEsol, with the dilute limit by another method and program, which they needn't match exactly. In hosts with ample carriers, about 530 defects with no spin gave a median of 0.99 times that limit, with four fifths between 0.78 and 1.22 times, and all between 0.3 and 2.5. Another 70 weak scatterers, whose limit is under 5 µΩ·cm, gave 0.8 to 2.3 times, and 34 that were run with spin 0.2 to 1.9. In semimetals and other hosts with few carriers, 46 gave 0.1 to 3.3 times. That leaves out the cases that we call unresolved and ten whose guests lay in another place, and no larger amount was compared. The functionals share these errors, so their spread is no bound on them.", "lab check": "This method narrowly passed its lab check on crystals. r²SCAN (or PBEsol, for three with moments) was off by a factor of 1.32 on average, where our limit for passing is 1.35, against the measured residual resistivities of 21 crystals with 2 to 26% of vacancies or solutes. It gave 0.6 to 1.3 times the measured value, but 3.5 times for one nitride whose perfect crystal is unstable. It put in the right order all ten pairs that differ only in amount, and whose measured values differ by over 20%. None had interstitials or exchanged atoms, and none was of NiAl, TiN, Ru, Mo, Rh or Ir.", "doubts": ["Its moments began parallel, and its electrons' spins never flip. Unaligned moments or spin–orbit coupling could raise the value. r²SCAN tends to overestimate metals' moments.", "Some of these results are doubtful; see the notes after them."], "results": {"PBEsol": {"the residual resistivity, in µΩ·cm": 122, "the same from each cell alone, µΩ·cm": [123, 124, 119], "the same from η of 0.2 to 0.6 eV, µΩ·cm": 121, "the same for each spin alone, along the starting moments and against them, as a mean over the cells with spin, µΩ·cm": [200, 310], "the same for the perfect crystal, which should give zero, µΩ·cm": 43.2, "the perfect crystal's for each spin alone, µΩ·cm": [68.6, 117.4], "states at the Fermi level, per eV and atom": 1.0, "the perfect crystal's states there": 0.84, "mean and largest size of an atom's moment, μB": [0.74, 1.76], "each cell's net moment and the sum of its atoms' moments' sizes, μB": [[121.9, 124.8], [121.3, 124.3], [123.7, 126.7]]}, "r²SCAN": {"the residual resistivity, in µΩ·cm": 117, "the same from each cell alone, µΩ·cm": [122, 117, 110], "the same from η of 0.2 to 0.6 eV, µΩ·cm": 117, "the same for each spin alone, along the starting moments and against them, as a mean over the cells with spin, µΩ·cm": [160, 450], "the same for the perfect crystal, which should give zero, µΩ·cm": 21.9, "the perfect crystal's for each spin alone, µΩ·cm": [43.2, 50.6], "states at the Fermi level, per eV and atom": 0.71, "the perfect crystal's states there": 0.52, "mean and largest size of an atom's moment, μB": [1.05, 2.02], "each cell's net moment and the sum of its atoms' moments' sizes, μB": [[174.3, 177.6], [173.6, 177.1], [172.6, 176.0]]}, "LDA": {"the residual resistivity, in µΩ·cm": 124, "the same from each cell alone, µΩ·cm": [125, 125, 121], "the same from η of 0.2 to 0.6 eV, µΩ·cm": 123, "the same for each spin alone, along the starting moments and against them, as a mean over the cells with spin, µΩ·cm": [220, 280], "the same for the perfect crystal, which should give zero, µΩ·cm": 52.5, "the perfect crystal's for each spin alone, µΩ·cm": [87.0, 132.3], "states at the Fermi level, per eV and atom": 1.1, "the perfect crystal's states there": 0.99, "mean and largest size of an atom's moment, μB": [0.64, 1.65], "each cell's net moment and the sum of its atoms' moments' sizes, μB": [[104.9, 107.2], [104.5, 106.9], [107.0, 109.3]]}}, "the methods' range, as % of their mean": 6, "the resistivity over the number of defects for each 100 of all the sites, µΩ·cm": {"PBEsol": 10, "r²SCAN": 9.8, "LDA": 10}, "the relaxed cells, in PBEsol": {"density, g/cm³": 7.99, "the perfect crystal's density, g/cm³": 7.9, "swelling over the perfect crystal with as many sites, % by volume (unsure by 0.5 points or more)": -8.0, "the largest principal strain of any cell against the perfect crystal, at equal volumes, % (unsure by up to 2 points)": 5.6, "rms move of the atoms from their sites, Å": 0.72, "shortest and typical distance from an atom of the first element to the nearest of the second, Å": {"Si–Si": [2.44, 2.97], "Si–Co": [2.15, 2.24], "Co–Co": [2.21, 2.34]}}, "the first cell": {"vectors, Å": [[-9.699, -3.51, -6.459], [-9.805, 3.712, 6.502], [-0.102, 10.681, -6.399]], "atoms, Å": [["Si", -11.97, 1.77, 2.24], ["Si", -11.14, 4.47, 3.77], ["Si", -4.48, 0.09, -0.49], ["Si", -11.49, 6.3, 0.91], ["Si", -10.99, 8.12, -2.58], ["Si", -13.58, 8.34, -0.32], ["Si", -11.54, 10.0, -5.91], ["Si", -6.14, 0.62, -2.7], ["Si", -8.41, 2.8, -3.72], ["Si", -8.94, 1.53, -0.35], ["Si", -6.16, 2.86, -5.86], ["Si", -6.59, 11.46, -2.71], ["Si", -9.15, 11.87, -0.29], ["Si", -6.2, 2.72, 0.39], ["Si", -6.28, 4.69, -2.84], ["Si", -8.91, 6.71, -3.74], ["Si", -6.32, 6.74, -6.05], ["Si", -15.82, 0.87, -2.52], ["Si", -8.44, 6.39, 2.74], ["Si", -17.81, 1.22, -0.36], ["Si", -8.54, 8.32, -0.44], ["Si", -18.36, 6.49, -3.47], ["Si", -8.2, 0.78, -6.87], ["Si", -15.73, 6.41, -5.68], ["Si", -15.85, 8.17, -2.66], ["Si", -8.93, 6.59, -9.97], ["Si", -8.96, 4.92, -6.64], ["Si", -11.89, -1.98, -4.26], ["Si", -10.6, -0.81, -5.97], ["Si", -3.63, 6.32, -3.58], ["Si", -4.12, 4.39, -0.53], ["Si", -13.57, 2.65, -3.63], ["Si", -13.19, 0.68, -0.69], ["Si", -10.91, 2.67, -5.9], ["Si", -11.29, 4.56, -8.97], ["Si", -13.64, 4.61, -7.25], ["Si", -1.32, 9.56, -5.82], ["Si", -13.27, 6.34, -3.39], ["Si", -13.31, 4.3, -0.28], ["Si", -10.92, 6.31, -5.36], ["Si", -8.52, -0.74, -4.26], ["Co", -10.94, 2.5, 0.3], ["Co", -11.33, 10.83, 0.4], ["Co", -9.99, 2.86, 2.62], ["Co", -13.74, 11.43, -3.01], ["Co", -13.72, 2.22, 0.9], ["Co", -9.75, 3.22, 5.28], ["Co", -13.7, 10.19, -5.06], ["Co", -11.33, 12.21, -1.99], ["Co", -13.74, 6.25, 0.93], ["Co", -2.13, 0.65, -0.54], ["Co", -1.5, 3.59, -3.04], ["Co", -3.31, 1.96, -3.3], ["Co", -14.62, 4.21, 1.86], ["Co", -9.87, 5.89, 4.98], ["Co", -12.13, 4.12, 1.69], ["Co", -2.59, 2.83, -1.14], ["Co", -13.33, 8.38, -6.64], ["Co", -11.19, 8.49, -0.32], ["Co", -11.65, 10.2, -3.54], ["Co", -13.34, 8.54, -2.61], ["Co", -14.55, 7.93, -4.51], ["Co", -10.12, 10.13, -1.57], ["Co", -12.15, 8.06, -4.61], ["Co", -12.58, 10.3, -1.35], ["Co", -8.37, 2.95, -5.94], ["Co", -6.88, 0.57, -0.53], ["Co", -5.56, 2.64, -3.67], ["Co", -8.66, 0.74, -2.54], ["Co", -9.57, 1.09, -5.03], ["Co", -4.92, 2.15, -1.42], ["Co", -7.17, 1.06, -4.76], ["Co", -7.3, 2.74, -1.77], ["Co", -8.72, 3.87, -0.04], ["Co", -15.73, 8.81, -6.29], ["Co", -5.64, 2.58, 2.65], ["Co", -8.97, 11.82, -2.67], ["Co", -10.03, 11.36, -4.82], ["Co", -14.6, 9.75, -8.03], ["Co", -7.88, 1.97, 1.7], ["Co", -7.41, 13.25, -1.51], ["Co", -8.72, 7.15, -6.03], ["Co", -6.46, 4.77, -0.58], ["Co", -5.83, 6.95, -3.85], ["Co", -8.7, 4.78, -2.33], ["Co", -9.92, 4.32, -4.54], ["Co", -4.95, 6.32, -1.66], ["Co", -7.56, 5.16, -4.7], ["Co", -7.37, 6.72, -2.02], ["Co", -7.83, 6.28, 0.45], ["Co", -15.56, 0.52, 0.15], ["Co", -15.85, 2.93, -3.69], ["Co", -8.44, 4.33, 3.69], ["Co", -9.8, 5.0, 1.62], ["Co", -14.75, 2.43, -1.34], ["Co", -7.27, 4.38, 1.74], ["Co", -17.09, 2.91, -1.63], ["Co", -8.02, 10.27, -4.4], ["Co", -6.26, 8.15, -0.62], ["Co", -6.41, 9.15, -3.06], ["Co", -8.66, 8.74, -2.7], ["Co", -9.81, 8.8, -4.7], ["Co", -14.8, 6.78, -7.7], ["Co", -7.16, 8.94, -6.12], ["Co", -7.55, 10.37, -0.95], ["Co", -9.32, 9.91, 0.84], ["Co", -15.58, 4.6, -0.5], ["Co", -15.66, 5.93, -3.42], ["Co", -18.79, 4.6, -2.52], ["Co", -9.9, 7.71, 1.56], ["Co", -14.73, 6.7, -1.36], ["Co", -17.22, 4.82, -4.76], ["Co", -17.12, 6.27, -1.57], ["Co", -17.75, 9.95, -5.59], ["Co", -6.71, 4.71, -6.97], ["Co", -15.8, 10.08, -3.95], ["Co", -8.23, 4.76, -8.89], ["Co", -9.78, 4.71, -10.88], ["Co", -5.14, 6.25, -8.02], ["Co", -17.13, 7.86, -4.69], ["Co", -7.47, 7.07, -8.18], ["Co", -3.97, 2.11, 0.9], ["Co", -10.83, 8.07, -6.79], ["Co", -10.75, -0.2, -3.54], ["Co", -13.85, 7.95, -9.5], ["Co", -5.82, 11.02, -4.87], ["Co", -9.23, 9.85, -6.85], ["Co", -3.47, 10.36, -4.96], ["Co", -12.08, 9.16, -8.41], ["Co", -3.98, 6.71, -5.81], ["Co", -10.53, 0.92, -7.33], ["Co", -1.15, 6.04, -3.78], ["Co", -3.94, 4.16, -2.75], ["Co", -5.13, 4.73, -4.91], ["Co", -9.8, 3.1, -7.98], ["Co", -2.67, 4.57, -4.81], ["Co", -2.47, 5.95, -1.63], ["Co", -13.18, 2.8, -5.93], ["Co", -10.98, 0.64, -1.37], ["Co", -11.3, 2.19, -3.68], ["Co", -13.05, 0.44, -3.06], ["Co", -4.93, 4.59, 1.57], ["Co", -9.97, 2.85, -1.94], ["Co", -12.18, 0.62, -5.32], ["Co", -12.35, 2.68, -1.61], ["Co", -3.23, 8.81, -6.91], ["Co", -11.45, 4.62, -6.7], ["Co", -11.25, 6.68, -10.0], ["Co", -4.18, 8.77, -2.94], ["Co", -5.07, 8.73, -5.21], ["Co", -10.0, 6.29, -7.97], ["Co", -2.63, 8.18, -4.5], ["Co", -12.39, 6.63, -7.94], ["Co", -13.29, 6.22, -5.72], ["Co", -10.96, 4.58, -0.71], ["Co", -10.9, 5.84, -3.01], ["Co", -14.05, 4.51, -2.43], ["Co", -14.74, 4.35, -5.04], ["Co", -9.8, 6.58, -1.01], ["Co", -12.32, 4.44, -4.33], ["Co", -12.36, 6.47, -1.24], ["Co", -16.19, 2.72, 0.68], ["Co", -5.41, 8.55, -7.72], ["Co", -5.5, -1.53, -3.65], ["Co", -9.68, 8.57, -8.96], ["Co", -9.76, -2.69, -5.28], ["Co", -3.51, -0.46, -2.59], ["Co", -7.51, 8.11, -10.71], ["Co", -7.48, 9.4, -8.5]]}, "notes_on_the_results": {"doubts": ["The perfect crystal should give zero, but gives 43 µΩ·cm in PBEsol, 22 µΩ·cm in r²SCAN and 52 µΩ·cm in LDA, as the fit can take low transitions between a crystal's own bands for scattering. But these cells' spectrum in PBEsol is flat on average up to 0.3 eV, and each method's value is within 10% of what its lowest 0.05 eV gives with no fit, so the fit probably doesn't err so here.", "The perfect crystal has few or slow carriers, which so few k-points sample poorly, so with few or weak defects the value may be off severalfold.", "Any ferromagnetism of this crystal is weak, depends on the functional, and may not be the real crystal's.", "In the relaxation up to 42% of a cell's atoms on sites moved by over 0.6 Å, so the lattice has partly rebuilt itself, and the name says only how it began.", "A cell changed its shape by 6%, which a film's surroundings might not allow.", "A relaxation stopped early, with forces of up to 0.15 eV/Å and pressures of up to 0.3 GPa."]}, "run_times": ["relaxations with the learned potential PET-MAD, and not DFT, 4 runs (169 to 192 atoms): 26 to 325 s each on 4 vCPUs (AMD EPYC, Intel Xeon).", "PBEsol test for moments, in VASP, 4 runs (169 to 192 atoms): 1,108 to 2,202 s each on 32 vCPUs (AMD EPYC).", "PBEsol relaxation, in VASP, 12 runs (169 to 192 atoms): 1,949 to 12,175 s each on 32 vCPUs (AMD EPYC, Intel Xeon).", "r²SCAN single point with optical matrix elements, in VASP, 6 runs (169 to 192 atoms): 5,843 to 13,492 s each on 32 vCPUs (AMD EPYC, Intel Xeon).", "PBEsol single point with optical matrix elements, in VASP, 6 runs (169 to 192 atoms): 4,990 to 8,476 s each on 32 vCPUs (AMD EPYC, Intel Xeon).", "LDA single point with optical matrix elements, in VASP, 6 runs (169 to 192 atoms): 4,820 to 7,324 s each on 32 vCPUs (AMD EPYC, Intel Xeon)."]}